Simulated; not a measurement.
{"formula": "ZrTa3Ni2", "space_group": "Fmm2", "property": "electric field gradients and quadrupole couplings", "method": {"name": "r²SCAN", "program": "our DFT code", "known_error": "In our tests on 74 crystals, 83 quadrupole couplings of various elements lay typically 10% from the measured ones, and within 25% four times in five, though small ones can be far off."}, "notes": ["The gradients are for atoms at rest. Vzz is the tensor's principal value of largest size. A coupling is the size of eQVzz/h, for the isotope's tabulated quadrupole moment Q (Stone, IAEA, INDC(NDS)-0833, 2021). A site's number counts its element's sites in the structure's order.", "Spin–orbit coupling is left out, which can move the gradients at and beside Ta. In our tests it moved some heavy elements' by next to nothing, and Bi's in Bi₂Se₃ by over half.", "The gradient at Ni is less sure than the known error says. In our repeats of gradients over 0.3 × 10²¹ V/m² that passed our other checks, our DFT code's and VASP's sizes differed by over a quarter at 17 of 48 sites of Ni and 12 of 44 of Ir, against 4% of all others."], "caution": "Some of these results are doubtful; see the notes after them.", "structure": {"cell": {"a": 4.913, "b": 8.898, "c": 8.802}, "sites": [["Zr", "4a", 0, 0, 0], ["Ta", "4a", 0, 0, 0.3185], ["Ta", "8c", 0, 0.1599, 0.6588], ["Ni", "8b", 0.25, 0.25, 0.4069]], "relaxed_in": "r²SCAN", "starting_structure": "a calculated one from the Open Quantum Materials Database"}, "values": {"sites": {"Zr": {"Vzz_1e21_V_per_m2": -7.67, "asymmetry": 0.68, "isotope": "91Zr", "quadrupole_coupling_size_MHz": 32.7, "highest_NQR_line_MHz": 9.11}, "Ta1": {"Vzz_1e21_V_per_m2": -21.7, "asymmetry": 0.63, "isotope": "181Ta", "quadrupole_coupling_size_MHz": 1666, "highest_NQR_line_MHz": 342}, "Ta2": {"Vzz_1e21_V_per_m2": 3.03, "asymmetry": 1.0, "isotope": "181Ta", "quadrupole_coupling_size_MHz": 232, "highest_NQR_line_MHz": 44.4}, "Ni": {"Vzz_1e21_V_per_m2": 2.91, "asymmetry": 0.31, "Vzz_axis": "at 21° to its shortest bond (to Ni)", "isotope": "61Ni", "quadrupole_coupling_size_MHz": 11.4, "highest_NQR_line_MHz": 5.78}}}, "ground_state": {"method": "r²SCAN", "program": "our DFT code", "energy_above_hull_meV_per_atom": 56, "magnetic_order": "none"}, "notes_on_the_results": {"notes": ["By Löwdin's projections, Ni's d orbitals hold 8.73 electrons, and dxy + dx²−y² − (dxz + dyz)/2 − dz² is +0.03, with z along the axis of Vzz. These counts move charge from anions to cations, so they compare only between sites with like neighbours, and to about 0.03 electron. A positive imbalance makes Vzz more positive, but uneven p orbitals, which aren't counted, often outweigh it.", "At Zr, Ta1 and Ta2, a coarser mesh of k-points may change the gradient by up to a quarter, or by 0.04 × 10²¹ V/m² where it is small.", "Where the asymmetry is near 1, Vzz's sign and axis say little."]}, "run_times": {"this_property": ["Our DFT code, r²SCAN single point with electric field gradients, 2 runs (6 atoms): 20 s (13×13×13 k-mesh) and 38 s (17×17×17 k-mesh) on 16 vCPUs (AMD EPYC).", "Our DFT code, r²SCAN single point (6 atoms, 10×10×10 k-mesh): 36 s on 4 vCPUs (AMD EPYC).", "Together these used 18 vCPU-minutes."]}}